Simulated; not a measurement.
{"formula": "Cs2Mg3Br8", "space_group": "C2/m", "property": "refractive index and optical absorption", "method": {"name": "r²SCAN+rVV10 by independent particles, moved to HSE06's gap, without excitons, local fields, phonons or spin–orbit coupling", "program": "dft", "known_error": "In our tests on 54 crystals with direct gaps over 1.2 eV, it missed the refractive index measured below the gap by 3% on average, while Abbe numbers were about a quarter too high, and absorption near the edge was often only half the measured."}, "notes": ["The onsets rest on HSE06's gap, which is too narrow in such halides, and leave out excitons, which lower a real edge and so take back part of that error. In our tests on five, that gap lay from 1.5 eV under the measured edge of absorption to 0.3 above it.", "The remaining notes are on the crystal's structure and ground state.", "The gap of a halide in r²SCAN+rVV10 is typically 25 to 35% too narrow, by our tests."], "caution": "Some of these results are doubtful; see the notes after them.", "structure": {"cell": {"a": 17.195, "b": 7.918, "c": 6.865, "beta": 106.37}, "sites": [["Cs", "4i", 0.2589, 0, 0.8299], ["Mg", "2a", 0, 0, 0], ["Mg", "4h", 0, 0.2607, 0.5], ["Br", "4i", 0.0905, 0, 0.3932], ["Br", "4i", 0.4013, 0, 0.5547], ["Br", "8j", 0.0867, 0.2363, 0.8859]], "relaxed_in": "r²SCAN+rVV10", "starting_structure": "a calculated one from the Alexandria database"}, "values": {"refractive_index_at_long_wavelengths": 1.71, "electronic_permittivity": 2.94, "refractive_index_at_589_nm": 1.74, "refractive_index_at_589_nm_by_polarisation": {"along b": 1.74, "at 6° from c": 1.74, "nearly perpendicular to the bc plane": 1.75}, "birefringence_at_long_wavelengths": 0.016, "birefringence_at_589_nm": 0.018, "abbe_number": 37, "onset_of_direct_absorption_at_1_per_μm_eV": 5.13, "onset_above_band_gap_eV": 0.14, "onset_of_direct_absorption_at_10_per_μm_eV": 6.49, "direct_absorption_at_589_nm_per_μm": 0, "efficiency_of_an_ideal_solar_cell_0.5_μm_thick_by_direct_absorption_percent": 0.0}, "ground_state": {"method": "r²SCAN+rVV10", "program": "dft", "energy_above_hull_meV_per_atom": 70, "magnetic_order": "none"}, "notes_on_the_results": {"notes": ["Every transition is moved up by 0.62 eV, which makes the least direct gap 5.05 eV, as in HSE06. The band gap in HSE06 is 4.99 eV, and without phonons nothing is absorbed between the two.", "The transition across r²SCAN+rVV10's least direct gap, at Γ, is allowed: its Kane energy 2|p|²/m is 1.16 eV, as a mean over polarisations. Another strong transition lies only 0.05 eV higher, and isn't counted.", "Some polarisation reaches 1 per μm at 5.08 eV, and at 5.46 eV all of them do, a spread of 0.37 eV. The first polarisation lies along b and the last perpendicular to the bc plane, 90° apart.", "Up to 12 eV, the mean ε₂, smoothed by 0.1 eV, has a peak of 5.4 at 9.0 eV.", "Spin–orbit coupling, which is left out, narrows the band gap by 0.06 eV, and may move the onsets by as much."]}, "run_times": {"this_property": ["HSE06 single point with band energies (13 atoms, 15 k-points, bands at 6 k-points): 17 s on 16 vCPUs (Intel Xeon).", "r²SCAN+rVV10 single point with independent-particle optics (13 atoms, 48 k-points, 129 bands, k·p interpolation between the k-points): 96 s on 4 vCPUs (Intel Xeon).", "r²SCAN+rVV10 single point with independent-particle optics (13 atoms, 48 k-points, 1 k-point for the optics, 37 empty bands): 52 s on 4 vCPUs (Intel Xeon).", "Together these used 14 vCPU-minutes."]}}